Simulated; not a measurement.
{"formula": "Sc2CrRu5B2", "space_group": "P4/mbm", "property": "magnetic ground state among collinear orders", "method": {"name": "r²SCAN", "program": "dft", "known_error": "On metals of V to Ni other than oxides and halides in our tests, it told rightly whether a magnet has a net moment or is an antiferromagnet in 82 of 96, made strong magnets' net moments 14% too large on average, and gave moments to 13 of 22 that have no magnetic order. Its competing phases and elements may have used any of our builds. Put on one zero, their energies agreed within 0.13 meV per atom in nine of ten, but about one magnetic run in fifty ended in another state."}, "values": {"magnetic_order": "none", "kind_of_order_is_decided_in_this_method": true, "net_moment_μB_per_formula_unit": 0.0}, "structure": {"cell": {"a": 9.265, "c": 2.989}, "sites": [["Sc", "4g", 0.1742, 0.6742, 0], ["Cr", "2a", 0, 0, 0], ["Ru", "2c", 0, 0.5, 0.5], ["Ru", "8j", 0.0702, 0.2102, 0.5], ["B", "4g", 0.3765, 0.8765, 0]], "relaxed_in": "r²SCAN", "starting_structure": "a calculated one from the Alexandria database"}, "ground_state": {"method": "r²SCAN", "program": "dft", "energy_above_hull_meV_per_atom": 0}, "notes_on_the_results": {"notes": ["No lower state came from starting with parallel or opposed spins."]}}